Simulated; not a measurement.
{"series": "Capture at the (-1/-2) level of B_Ga in zinc-blende GaAs, alone and with a neighbouring defect", "what_changes": "the neighbour", "about": "These values are gathered from the members' own records, and the series may have further members that aren't given here. A pair of members is compared in the methods that have both. The methods disagree on it if two put it in opposite orders, each by more than any stated margin, and it's otherwise too close to tell if one is within that margin. Signs are counted likewise. A percentage is null where the mean size is within the margin. Agreement between methods doesn't show that they're right.", "quantities": [{"quantity": "the level above the valence band, in eV", "methods_and_checks": ["DFT, in supercells of 120 to 224 sites, with the screened hybrid HSE06, r²SCAN with 1/ε∞ of exact exchange (DD-r²SCAN), the middle-range hybrid HISS and plain r²SCAN. Each has its own band edges and its own curves, along the line between the two charges' minima. A small v is a vacancy. HSE06's levels passed their lab check, missing 55 measured ones, mostly in Si, Ge and GaN, by 0.13 eV on average (10% of the gap), while HISS's and r²SCAN's failed it. HSE06's differences within a host missed by 0.14 eV, nearly their own mean size, its only three in oxides were about 0.4 eV too shallow, and no gate oxide or silicon nitride was checked."], "members": [{"member": "B_Ga–v_Ga", "HSE06": 0.5}, {"member": "B_Ga–N_As", "note": "-1 is never the stable charge. Its own record has further notes."}, {"member": "B_Ga–Cu_Ga", "HSE06": 0.59, "DD-r²SCAN": 0.64, "HISS": 0.67}, {"member": "B_Ga–Ga_As", "note": "Its own record has further notes. The search for starts, in HSE06 or r²SCAN, met a state well under its own lowest B_Ga–Ga_As(-2), at this charge or another, in which the host had rearranged further or another defect had formed. That state wasn't taken as a start.", "HSE06": 0.8, "DD-r²SCAN": 0.8, "HISS": 0.95, "r²SCAN": 0.61}]}, {"quantity": "the mean of the two charges' relaxation energies, in eV", "methods_and_checks": ["DFT, in supercells of 120 to 224 sites, with the screened hybrid HSE06, r²SCAN with 1/ε∞ of exact exchange (DD-r²SCAN), the middle-range hybrid HISS and plain r²SCAN. Each has its own band edges and its own curves, along the line between the two charges' minima. A small v is a vacancy. These missed their lab check: 20 in HSE06, mostly in GaN, were too large by 0.17 eV on average (53% of their mean), as an offset and not a factor, though changes within a host were good to 28%."], "members": [{"member": "B_Ga–v_Ga"}, {"member": "B_Ga–N_As", "note": "-1 is never the stable charge. Its own record has further notes. HSE06's and DD-r²SCAN's rest on an extended curve."}, {"member": "B_Ga–Cu_Ga"}, {"member": "B_Ga–Ga_As", "note": "Its own record has further notes."}]}, {"quantity": "the classical barrier to capturing an electron, in eV, where the level is in the gap and the curves give one under 2.5", "methods_and_checks": ["DFT, in supercells of 120 to 224 sites, with the screened hybrid HSE06, r²SCAN with 1/ε∞ of exact exchange (DD-r²SCAN), the middle-range hybrid HISS and plain r²SCAN. Each has its own band edges and its own curves, along the line between the two charges' minima. A small v is a vacancy. These missed their lab check: half of 16 in HSE06 were 0.12 to 2.3 eV where the measured activation energy is under 0.09, so a high one doesn't show that the real capture is slow."], "members": [{"member": "B_Ga–v_Ga", "note": "HSE06's, DD-r²SCAN's and r²SCAN's rest on an extended curve."}, {"member": "B_Ga–N_As", "note": "-1 is never the stable charge. Its own record has further notes. HSE06's, DD-r²SCAN's and HISS's rest on an extended curve."}, {"member": "B_Ga–Cu_Ga"}, {"member": "B_Ga–Ga_As", "note": "Its own record has further notes.", "r²SCAN": 0.03}]}, {"quantity": "the classical barrier to capturing a hole, in eV, where the level is in the gap and the curves give one under 2.5", "methods_and_checks": ["DFT, in supercells of 120 to 224 sites, with the screened hybrid HSE06, r²SCAN with 1/ε∞ of exact exchange (DD-r²SCAN), the middle-range hybrid HISS and plain r²SCAN. Each has its own band edges and its own curves, along the line between the two charges' minima. A small v is a vacancy. These missed their lab check: half of 16 in HSE06 were 0.12 to 2.3 eV where the measured activation energy is under 0.09, so a high one doesn't show that the real capture is slow."], "members": [{"member": "B_Ga–v_Ga", "note": "HSE06's, DD-r²SCAN's and r²SCAN's rest on an extended curve."}, {"member": "B_Ga–N_As", "note": "-1 is never the stable charge. Its own record has further notes. HSE06's and r²SCAN's rest on an extended curve."}, {"member": "B_Ga–Cu_Ga", "note": "HSE06's, DD-r²SCAN's, HISS's and r²SCAN's rest on an extended curve."}, {"member": "B_Ga–Ga_As", "note": "Its own record has further notes. HSE06's, DD-r²SCAN's, HISS's and r²SCAN's rest on an extended curve."}]}]}